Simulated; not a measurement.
{"case": "F as an interstitial at the interface of NiSi₂(111) on Si(111), type A", "method": "The results below are calculated by density functional theory, and not measured. Each follows the name of its functional. The learned potential PET-MAD relaxed 169 starting structures. From its lowest, the roomiest holes and displacements of the best, r²SCAN in our DFT code (PAW, 500 eV, Gaussian smearing of 0.1 eV) relaxed 38 to 0.02 eV/Å on a shifted 3×3 k-mesh, and gave the listed sites' values on 6×6. The slab has a dipole correction. Its two ends are held, at the distance that PET-MAD's relaxation or else the clean cell gave, unless r²SCAN's stress across it was over 0.3 GPa and so reset that. HSE06, also in our DFT code, ran on the whole cell at r²SCAN's structures. Its value is its difference from r²SCAN on 4×4, added to r²SCAN's. Taking that on 3×3 instead moves the energies and shifts that are given by up to 0.05 eV. For 4 of HSE06's sites our DFT code warned that a state with a gap or unpaired electrons might lie lower, which wasn't pursued. Band edges are the bulk crystal's in the same functional, placed in the cell by the potential at its atoms. For the lower density, only each region's lowest site, and any undistorted rival of a distorted one, were relaxed again by r²SCAN in a wider cell, with spin where they had it and values on 3×3. The meshes leave a change of under about 0.03 eV between the densities unresolved. A site has spin only where a moment is given. Nothing has spin–orbit coupling.", "check_against_measurements": "This method failed its check against measurements: r²SCAN missed 14 segregation and partition energies at silicides and germanides by 0.46 eV (root mean square), against 0.28 eV for guessing zero, though nearly all of those rest on one study each and about half weren't at equilibrium. Its shifts at the lowest site missed 22 measured changes in the effective barrier, mostly at unknown densities of dopant, by 0.26 eV, against 0.29 eV for guessing no change, and had the right sign for only 11 of the 15 that were 0.1 eV or more. No measurement tested the segregation energy from the semiconductor's interior, which site is lowest, the barriers themselves, or any value in HSE06 or at the lower density.", "numerical_checks": "In 24 cases at contacts, r²SCAN single points in VASP came within 0.08 eV of our DFT code's for one segregation energy each and any shift, and a finer k-mesh moved those by up to 0.04 eV. A longer search found no lower site for that energy but for a form of Se in Si that only a dense sheet can take. A slab thinner by a fifth moved four dopants' energies at one contact by up to 0.07 eV from the semiconductor's interior and 0.13 eV from the metal's.", "limits": "This is one ordered interface at 0 K, with one dopant atom in each cell. It has no steps, dislocations, vacancies, clusters or second phases, which can dominate a real sample, and nothing tests whether so much of the dopant would dissolve.", "interface": "Calculated figures here are r²SCAN's, unless another method is named. NiSi₂ (fluorite type, space group Fm-3m, with a = 5.39 Å before straining) is laid with its (111) face on Si(111), and its [1 0 −1] direction along the semiconductor's [1 0 −1]. The semiconductor has r²SCAN's own lattice, and the contact is strained to fit it, by +1.1% both along that direction and across it. That leaves it under a mean tension of 2.3 GPa, which a relaxed film lacks. That stress lowers a dopant's energy inside the contact by about 0.07 eV for each 5 Å³ that it adds, and does the opposite for one that shrinks the crystal. The Si ends in a plane of 4 Si. The next plane has 4 Si, and the one over it 4 Ni. The bonds from the semiconductor to the contact, up to 1.2 times the sum of the covalent radii, are 4 Si–Si of 2.34 Å. In type A the two crystals have the same orientation. Each Ni atom at the interface has seven Si neighbours. The slab has 29 Å of the semiconductor under 14 Å of the contact. The contact's far face is held on the strained crystal's sites, and is bare. Hydrogen closes every bond of the semiconductor's far face. The learned potential PET-MAD searched over where each crystal ends and how the two lie, with single atoms of Ni and Si added or removed, and r²SCAN relaxed 3 of its lowest structures. The lowest of those was taken. Short anneals with that potential then found no lower arrangement of the same atoms. The search may have missed a lower structure, and kept only abrupt ones, so any mixing or further reaction of the two crystals is left out. The structure wasn't compared with a measured one.", "definitions": "The segregation energy is that of the cell with F on the lowest site found at the interface, less that with it on the lowest found in one side's interior, both as an interstitial. It is negative where the dopant prefers the interface, which reaches from about 3.1 Å under the boundary to 3.4 Å over it. The boundary is the height at which Si, below, meets NiSi₂. The energies in sites count from that lowest site at the interface. Every cell is neutral and has one dopant, so in an interior too the dopants form a sheet. Its carriers can pass to the other side, 1 to 2 nm away, so that reference isn't a bulk crystal's at a set Fermi level. The shift is the doped cell's barrier for electrons less the clean cell's, from the electrostatic potential at the deep atoms of each side, so that it includes any band bending in the first 1 to 2 nm. The barrier for holes changes by as much the other way. A barrier lies between the Fermi level and a band edge of bulk Si, and is negative where the Fermi level is in that band. F was also tried in place of Ni or Si, with DFT only where the potential put that near the lowest. Sites that replace different atoms are compared at the chemical potentials that the crystals Si and NiSi₂ set.", "warnings": ["Some of these results are doubtful; see the notes after them."], "dopant_density_in_1e14_per_cm2": 1.95, "segregation_energy_eV": {"from the interior of Si": {"r2SCAN": -0.42, "HSE06": -0.39}, "from the interior of NiSi₂": {"r2SCAN": -1.73, "HSE06": -1.56}}, "electron_barrier_shift_eV": {"r2SCAN": 0.01, "HSE06": 0.01}, "lowest_site_at_the_interface": {"relaxed_in": "r2SCAN", "place": "the interface", "sort": "as an interstitial", "height_over_the_boundary_A": 0.4, "neighbours": "1 Si at 1.73 Å and 1 Ni at 1.99 Å"}, "partition_energy_eV": {"inside NiSi₂ less inside Si": {"r2SCAN": 1.31, "HSE06": 1.17}}, "barriers_eV": {"r2SCAN": {"clean": {"for electrons": 0.53, "for holes": 0.25}, "doped": {"for electrons": 0.54, "for holes": 0.24}}, "HSE06": {"clean": {"for electrons": 0.71, "for holes": 0.44}, "doped": {"for electrons": 0.72, "for holes": 0.43}}}, "at_a_lower_density_in_r2SCAN": {"dopant_density_in_1e14_per_cm2": 0.49, "segregation_energy_eV": {"from the interior of Si": -0.2, "from the interior of NiSi₂": -1.5}, "electron_barrier_shift_eV": 0.0, "neighbours_at_the_interface": "1 Si at 1.75 Å and 1 Ni at 1.96 Å"}, "over_all_sorts_of_site_in_r2SCAN": {"lowest_sort": {"at the interface": "in place of Si", "inside Si": "as an interstitial", "inside NiSi₂": "in place of Si"}, "segregation_energy_eV": {"from the interior of Si": -0.42, "from the interior of NiSi₂": -0.85}, "electron_barrier_shift_eV": -0.08}, "sites": [{"relaxed_in": "r2SCAN", "place": "the interior of Si", "sort": "as an interstitial", "height_over_the_boundary_A": -15.7, "neighbours": "2 Si at 1.77 Å", "counts_as_the_interface": false, "energy_eV": {"r2SCAN": 0.42, "HSE06": 0.39}, "raises_the_upper_ends_levels_against_the_lowers_by_eV": {"r2SCAN": 0.61}}, {"relaxed_in": "r2SCAN", "place": "the interface", "sort": "as an interstitial", "height_over_the_boundary_A": -2.3, "neighbours": "1 Si at 1.64 Å", "largest_move_of_another_atom_A": 1.0, "counts_as_the_interface": true, "energy_eV": {"r2SCAN": 0.08}, "electron_barrier_shift_eV": {"r2SCAN": -0.13}}, {"relaxed_in": "r2SCAN", "place": "the interface", "sort": "as an interstitial", "height_over_the_boundary_A": -2.2, "neighbours": "2 Si at 1.71 to 1.88 Å", "counts_as_the_interface": true, "energy_eV": {"r2SCAN": 0.15}, "electron_barrier_shift_eV": {"r2SCAN": -0.48}}, {"relaxed_in": "r2SCAN", "place": "the interface", "sort": "as an interstitial", "height_over_the_boundary_A": -0.1, "neighbours": "2 Si at 1.74 Å", "counts_as_the_interface": true, "energy_eV": {"r2SCAN": 0.04, "HSE06": -0.1}, "electron_barrier_shift_eV": {"r2SCAN": -0.37, "HSE06": -0.45}}, {"relaxed_in": "r2SCAN", "place": "the first atomic layer of NiSi₂", "sort": "in place of Si", "height_over_the_boundary_A": 0.3, "neighbours": "1 Si at 1.64 Å", "replaces_atom": 73, "moved_off_that_site_A": 0.9, "counts_as_the_interface": true, "energy_eV": {"r2SCAN": 0.0, "HSE06": -0.08}, "electron_barrier_shift_eV": {"r2SCAN": -0.08, "HSE06": -0.11}}, {"relaxed_in": "r2SCAN", "place": "the interface", "sort": "as an interstitial", "height_over_the_boundary_A": 0.4, "neighbours": "1 Si at 1.73 Å and 1 Ni at 1.99 Å", "counts_as_the_interface": true, "energy_eV": {"r2SCAN": 0.0, "HSE06": 0.0}, "electron_barrier_shift_eV": {"r2SCAN": 0.01, "HSE06": 0.01}}, {"relaxed_in": "r2SCAN", "place": "the interior of NiSi₂", "sort": "as an interstitial", "height_over_the_boundary_A": 6.6, "neighbours": "8 Si at 2.14 to 2.45 Å and 3 Ni at 2.67 to 2.69 Å", "counts_as_the_interface": false, "energy_eV": {"r2SCAN": 1.88}}, {"relaxed_in": "r2SCAN", "place": "the interior of NiSi₂", "sort": "in place of Si", "height_over_the_boundary_A": 8.1, "neighbours": "1 Si at 1.68 Å and 1 Ni at 2.08 Å", "replaces_atom": 115, "moved_off_that_site_A": 1.1, "counts_as_the_interface": false, "energy_eV": {"r2SCAN": 0.85}, "raises_the_upper_ends_levels_against_the_lowers_by_eV": {"r2SCAN": 0.11}}, {"relaxed_in": "r2SCAN", "place": "the interior of NiSi₂", "sort": "in place of Si", "height_over_the_boundary_A": 9.6, "neighbours": "1 Si at 1.67 Å and 1 Ni at 1.99 Å", "replaces_atom": 115, "moved_off_that_site_A": 1.2, "counts_as_the_interface": false, "energy_eV": {"r2SCAN": 0.94}}, {"relaxed_in": "r2SCAN", "place": "the interior of NiSi₂", "sort": "as an interstitial", "height_over_the_boundary_A": 9.7, "neighbours": "8 Si at 2.26 to 2.42 Å and 6 Ni at 2.69 to 2.81 Å", "counts_as_the_interface": false, "energy_eV": {"r2SCAN": 1.73, "HSE06": 1.56}}], "change_in_an_electrons_potential_energy": {"about": "In r²SCAN, with the dopant on that lowest site: the median over the other atoms in slices of 4 Å, against the deep atoms of Si.", "height_over_the_boundary_A": [-30, -27, -22, -17, -14, -10, -6, -2, 2, 6, 10, 14], "eV": [0.0, 0.0, 0.0, 0.0, 0.0, 0.0, -0.02, -0.04, -0.08, -0.03, -0.01, -0.01]}, "structures": {"about": "Cartesian positions in Å, both relaxed in r²SCAN. The doped one has the lowest site at the interface, and began with the dopant in a hole of the clean one. Atoms count from 1.", "cell": [[7.6993, 0.0, 0.0], [-3.8496, 6.6678, 0.0], [0.0, 0.0, 59.6805]], "boundary_z": 38.21, "held_atoms": [1, 2, 8, 9, 15, 16, 22, 23, 29, 30, 31, 32, 117, 119, 120, 125, 127, 128, 133, 135, 136, 141, 143, 144], "clean": ["Si -1.917 3.330 7.995", "Si 0.008 4.442 8.755", "Si 0.009 4.441 11.109", "Si 1.934 5.553 11.896", "Si 1.935 5.552 14.252", "Si -3.840 6.664 15.038", "Si -3.839 6.663 17.395", "Si -3.842 6.665 7.995", "Si 1.932 1.108 8.755", "Si 1.934 1.107 11.109", "Si 3.859 2.219 11.896", "Si 3.860 2.219 14.252", "Si -1.915 3.330 15.038", "Si -1.914 3.330 17.395", "Si 1.932 3.331 7.995", "Si 3.857 4.442 8.754", "Si 3.859 4.441 11.109", "Si -1.916 5.553 11.896", "Si -1.915 5.552 14.252", "Si 0.010 6.664 15.038", "Si 0.011 6.664 17.395", "Si 0.008 6.664 7.995", "Si 5.782 1.108 8.755", "Si 5.784 1.107 11.109", "Si 0.009 2.219 11.896", "Si 0.010 2.218 14.252", "Si 1.935 3.330 15.038", "Si 1.936 3.330 17.395", "H -1.917 3.330 6.500", "H -3.842 6.665 6.500", "H 1.932 3.330 6.500", "H 0.008 6.664 6.500", "Si 1.935 1.107 18.181", "Si 1.936 1.107 20.538", "Si 3.861 2.218 21.324", "Si 3.862 2.218 23.681", "Si -1.913 3.329 24.467", "Si -1.912 3.329 26.825", "Si 0.013 4.441 27.611", "Si 0.014 4.440 29.968", "Si 1.938 5.552 30.753", "Si 0.011 4.441 18.181", "Si 0.012 4.441 20.538", "Si 1.936 5.552 21.324", "Si 1.937 5.552 23.681", "Si -3.837 6.663 24.467", "Si -3.837 6.663 26.825", "Si 1.937 1.107 27.610", "Si 1.939 1.106 29.968", "Si 3.863 2.218 30.753", "Si 5.785 1.107 18.181", "Si 5.786 1.107 20.538", "Si 0.011 2.218 21.324", "Si 0.012 2.218 23.681", "Si 1.937 3.329 24.467", "Si 1.938 3.329 26.825", "Si 3.862 4.441 27.610", "Si 3.863 4.440 29.968", "Si -1.912 5.552 30.753", "Si 3.860 4.441 18.181", "Si 3.861 4.441 20.538", "Si -1.914 5.552 21.324", "Si -1.912 5.552 23.681", "Si 0.012 6.663 24.467", "Si 0.013 6.663 26.825", "Si 5.787 1.107 27.610", "Si 5.788 1.106 29.968", "Si 0.013 2.218 30.753", "Si 1.939 5.551 33.111", "Si -3.836 6.663 33.896", "Si -3.832 6.661 36.256", "Si 1.942 1.105 37.035", "Si 1.973 1.087 39.379", "Si 3.864 2.217 33.111", "Si -1.912 3.329 33.896", "Si -1.907 3.327 36.256", "Si 0.017 4.439 37.035", "Si 0.048 4.421 39.379", "Si -1.911 5.551 33.111", "Si 0.013 6.663 33.896", "Si 0.018 6.661 36.256", "Si 5.791 1.105 37.035", "Si 5.822 1.087 39.379", "Si 0.014 2.218 33.111", "Si 1.938 3.329 33.896", "Si 1.943 3.327 36.256", "Si 3.866 4.439 37.035", "Ni -1.877 5.532 40.201", "Si -1.860 5.523 42.435", "Si 1.974 3.309 40.756", "Ni -3.786 6.634 43.185", "Si -3.802 6.644 45.497", "Si 0.060 4.414 43.909", "Ni 0.047 2.198 40.202", "Si 0.064 2.189 42.435", "Si 0.049 6.643 40.756", "Ni -1.861 3.300 43.185", "Si -1.877 3.310 45.497", "Si 1.985 1.080 43.909", "Ni 1.972 5.532 40.202", "Si 1.989 5.523 42.435", "Si -1.876 3.309 40.756", "Ni 0.064 6.634 43.185", "Si 0.048 6.644 45.497", "Si 3.910 4.414 43.909", "Ni 3.897 2.198 40.201", "Si 3.914 2.189 42.435", "Si -3.801 6.642 40.756", "Ni 1.989 3.301 43.185", "Si 1.973 3.310 45.497", "Si 5.835 1.080 43.909", "Si 3.898 4.421 39.379", "Ni 5.818 1.090 46.246", "Si 5.796 1.103 48.575", "Si -1.885 5.537 47.013", "Ni 3.867 2.217 49.332", "Si 3.862 2.220 51.662", "Si -3.835 6.663 50.129", "Ni 1.937 3.331 52.422", "Si 5.787 1.108 53.181", "Ni 3.893 4.424 46.246", "Si 3.871 4.437 48.575", "Si 0.040 2.203 47.013", "Ni 1.942 5.551 49.332", "Si 1.937 5.554 51.662", "Si -1.910 3.330 50.129", "Ni 0.012 6.665 52.422", "Si 3.862 4.442 53.181", "Ni 1.968 1.090 46.246", "Si 1.947 1.103 48.575", "Si 1.964 5.537 47.013", "Ni 0.017 2.217 49.332", "Si 0.013 2.220 51.662", "Si 0.015 6.663 50.129", "Ni -1.912 3.331 52.422", "Si 1.937 1.108 53.181", "Ni 0.044 4.424 46.246", "Si 0.022 4.437 48.575", "Si 3.889 2.203 47.013", "Ni -1.908 5.551 49.332", "Si -1.912 5.554 51.662", "Si 1.940 3.330 50.129", "Ni -3.837 6.665 52.422", "Si 0.012 4.442 53.181"], "doped": ["Si -1.917 3.330 7.792", "Si 0.008 4.442 8.552", "Si 0.012 4.457 10.909", "Si 1.937 5.571 11.698", "Si 1.941 5.583 14.057", "Si -3.834 6.697 14.845", "Si -3.830 6.710 17.205", "Si -3.842 6.665 7.792", "Si 1.932 1.108 8.551", "Si 1.937 1.124 10.909", "Si 3.862 2.237 11.698", "Si 3.865 2.249 14.057", "Si -1.909 3.363 14.846", "Si -1.905 3.375 17.205", "Si 1.932 3.331 7.792", "Si 3.857 4.442 8.551", "Si 3.862 4.457 10.908", "Si -1.913 5.571 11.698", "Si -1.909 5.583 14.057", "Si 0.016 6.697 14.846", "Si 0.019 6.709 17.207", "Si 0.008 6.664 7.792", "Si 5.782 1.108 8.552", "Si 5.787 1.124 10.909", "Si 0.012 2.237 11.698", "Si 0.016 2.249 14.057", "Si 1.940 3.363 14.846", "Si 1.944 3.375 17.205", "H -1.917 3.330 6.297", "H -3.842 6.665 6.297", "H 1.932 3.330 6.297", "H 0.008 6.664 6.297", "Si 1.944 1.155 17.995", "Si 1.947 1.168 20.355", "Si 3.872 2.283 21.140", "Si 3.876 2.296 23.499", "Si -1.900 3.407 24.294", "Si -1.897 3.420 26.655", "Si 0.029 4.543 27.427", "Si 0.033 4.563 29.782", "Si 1.956 5.658 30.601", "Si 0.019 4.488 17.995", "Si 0.023 4.501 20.356", "Si 1.948 5.614 21.142", "Si 1.952 5.627 23.502", "Si -3.824 6.739 24.296", "Si -3.820 6.750 26.657", "Si 1.957 1.197 27.439", "Si 1.961 1.208 29.799", "Si 3.882 2.315 30.606", "Si 5.794 1.155 17.995", "Si 5.798 1.168 20.355", "Si 0.023 2.281 21.146", "Si 0.026 2.293 23.507", "Si 1.952 3.407 24.294", "Si 1.955 3.420 26.655", "Si 3.879 4.530 27.453", "Si 3.882 4.539 29.818", "Si -1.890 5.657 30.600", "Si 3.869 4.489 17.992", "Si 3.872 4.502 20.351", "Si -1.903 5.615 21.142", "Si -1.900 5.627 23.502", "Si 0.026 6.744 24.282", "Si 0.029 6.759 26.637", "Si 5.801 1.197 27.439", "Si 5.804 1.209 29.799", "Si 0.033 2.342 30.542", "Si 1.960 5.666 32.968", "Si -3.813 6.837 33.672", "Si -3.807 6.950 36.010", "Si 1.988 1.228 36.959", "Si 1.923 0.888 39.347", "Si 3.885 2.315 32.974", "Si -1.881 3.430 33.742", "Si -1.895 3.452 36.109", "Si 0.039 4.510 36.942", "Si 0.054 4.257 39.306", "Si -1.888 5.664 32.967", "Si 0.035 6.762 33.784", "Si 0.041 6.746 36.164", "Si 5.794 1.224 36.956", "Si 5.882 0.888 39.344", "Si 0.037 2.367 32.884", "Si 1.953 3.432 33.744", "Si 1.977 3.456 36.111", "Si 3.892 4.739 36.642", "Ni -1.949 5.324 40.125", "Si -1.872 5.423 42.388", "Si 1.993 3.134 40.814", "Ni -3.788 6.561 43.171", "Si -3.805 6.601 45.487", "Si 0.059 4.338 43.924", "Ni 0.054 2.074 40.196", "Si 0.061 2.124 42.432", "Si 0.054 6.359 40.703", "Ni -1.855 3.219 43.204", "Si -1.875 3.264 45.502", "Si 1.988 0.988 43.899", "Ni 2.052 5.323 40.129", "Si 1.992 5.422 42.389", "Si -1.882 3.134 40.806", "Ni 0.061 6.542 43.140", "Si 0.046 6.587 45.474", "Si 3.909 4.339 43.906", "Ni 3.903 1.866 40.229", "Si 3.907 2.124 42.419", "Si -3.797 6.527 40.793", "Ni 1.975 3.220 43.210", "Si 1.968 3.261 45.507", "Si 5.831 0.988 43.898", "Si 3.901 4.660 38.962", "Ni 5.811 1.040 46.237", "Si 5.792 1.077 48.570", "Si -1.885 5.492 47.014", "Ni 3.862 2.192 49.325", "Si 3.862 2.220 51.662", "Si -3.839 6.644 50.129", "Ni 1.937 3.331 52.422", "Si 5.787 1.108 53.181", "Ni 3.893 4.385 46.241", "Si 3.866 4.415 48.574", "Si 0.040 2.155 47.004", "Ni 1.937 5.528 49.334", "Si 1.937 5.554 51.662", "Si -1.913 3.307 50.128", "Ni 0.012 6.665 52.422", "Si 3.862 4.442 53.181", "Ni 1.970 1.036 46.238", "Si 1.942 1.075 48.571", "Si 1.964 5.493 47.014", "Ni 0.013 2.192 49.326", "Si 0.013 2.220 51.662", "Si 0.011 6.642 50.129", "Ni -1.912 3.331 52.422", "Si 1.937 1.108 53.181", "Ni 0.043 4.381 46.256", "Si 0.017 4.414 48.580", "Si 3.887 2.159 47.004", "Ni -1.914 5.527 49.334", "Si -1.912 5.554 51.662", "Si 1.936 3.308 50.128", "Ni -3.837 6.665 52.422", "Si 0.012 4.442 53.181", "F 3.896 2.973 38.580"]}, "notes_on_the_results": {"warnings": ["In r²SCAN a site at the interface is only 0.04 eV over the interface's lowest and gives a shift of −0.37 eV, so the shift hangs on which is taken.", "HSE06 puts another of the sites 0.10 eV under r²SCAN's lowest, which the main values keep.", "In r²SCAN a site at the interface is only 0.08 eV over the interface's lowest and gives a shift of −0.13 eV, so the shift hangs on which is taken.", "In r²SCAN the segregation energy from Si changes by +0.22 eV at the lower density, so the main value isn't a lone dopant's.", "Inside NiSi₂, r²SCAN puts F 0.88 eV lower in place of Si, so the main value from there isn't counted from its lowest site.", "In r²SCAN the segregation energy from NiSi₂ changes by +0.23 eV at the lower density, so the main value isn't a lone dopant's."]}, "run_times": ["r²SCAN relaxation in our DFT code, 46 runs (144 to 145 atoms): 122 to 509 s each on 16 vCPUs (AMD EPYC).", "search of the dopant's sites with the learned potential PET-MAD (144 atoms): 850 s on 16 vCPUs (AMD EPYC).", "r²SCAN single point in our DFT code, 26 runs (2 to 145 atoms): 3 to 425 s each on 16 vCPUs (AMD EPYC).", "HSE06 single point in our DFT code, 12 runs (144 to 145 atoms): 187 to 356 s each on 32 vCPUs (AMD EPYC).", "HSE06 single point in our DFT code (2 atoms): 7 s on 16 vCPUs (AMD EPYC).", "r²SCAN relaxation in our DFT code, 4 runs (576 to 577 atoms): 714 to 1,130 s each on 60 vCPUs (AMD EPYC, Intel Xeon).", "r²SCAN single point in our DFT code, 4 runs (576 to 577 atoms): 644 to 1,268 s each on 60 vCPUs (AMD EPYC, Intel Xeon).", "r²SCAN band edges of a bulk crystal in our DFT code, 2 runs (2 atoms): 5 s each on 16 vCPUs (AMD EPYC).", "HSE06 band edges of a bulk crystal in our DFT code (2 atoms): 7 s on 16 vCPUs (AMD EPYC)."]}